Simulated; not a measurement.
{"formula": "Bi2Fe4O9", "space_group": "Pbam", "property": "each d shell's own U and V, and the gap and moments with them", "method": {"name": "linear response for U and V, starting from the crystal as relaxed in r²SCAN+U (U = 2.5 eV on Fe)", "program": "dft", "settings": {"element": "Fe"}, "run_in": "PBEsol+U+V", "as_run": ["The DFT code calculated U and V by linear response in PBEsol, in the ground state's magnetic order and with no atom moved, and repeated that until they were self-consistent."], "by_quantity": ["band gap, spin moment of Fe: PBEsol with its own U and V"], "in_general": "U, the repulsion within a d shell, and V, that with the ligands' p shells, come from their occupations' response to shifted levels, self-consistently in PBEsol, on the ground state's structure and magnetic order. A U belongs to its functional and orbitals, here the 2+ ions'. Gaps missed measured ones by 0.7 eV on average. A 3d oxide's valence top can be falsely O p, as in LiCoO₂. The DFT code calculates the states, their responses and each U and V. Our own scripts take means, gaps and orbitals' shares from its outputs, and the middle of any V that it gives only as a range.", "caveats": ["U and V are calculated, but the orbitals on which they act were chosen here partly for giving gaps nearer to some measured ones, perhaps including this crystal's."]}, "notes": ["The DFT code calculated U and V by linear response in PBEsol, in the ground state's magnetic order and with no atom moved, and repeated that until they were self-consistent."], "structure": {"cell": {"a": 8.036, "b": 8.462, "c": 6.036}, "sites": [["Bi", "4g", 0.1796, 0.3245, 0], ["Fe", "4e", 0, 0, 0.2592], ["Fe", "4h", 0.1474, 0.6638, 0.5], ["O", "2d", 0, 0.5, 0.5], ["O", "4g", 0.1503, 0.0692, 0], ["O", "4h", 0.134, 0.0931, 0.5], ["O", "8i", 0.1304, 0.7938, 0.2415]], "relaxed_in": "r²SCAN+U (U = 2.5 eV on Fe)", "starting_structure": "a measured one from the Crystallography Open Database"}, "values": {"mean_U_by_linear_response_in_eV": 6.31, "mean_V_to_the_ligands_by_linear_response_in_eV": 1.23, "band_gap_by_PBEsol+U+V_in_eV": 2.68, "largest_moment_of_an_atom_by_PBEsol+U+V_in_μB": 3.89, "d_share_of_the_valence-band_top_by_PBEsol+U+V_in_%": 12}, "notes_on_the_results": {"notes": ["U: Fe1 6.11 and Fe2 6.51 eV. V: Fe–O 1.85 eV at 1.82 Å and 0.85 eV at 2.07 Å, with 0.87 to 1.57 eV at lengths between.", "Raising the d levels of one Fe atom drives electrons out of its shell at 0.204 per eV with the potential held, and at 0.0952 once the other electrons have responded, on average over the Fe atoms. U is roughly the difference of those two rates' reciprocals.", "Occupations of the natural d orbitals, out of 1: Fe1, 5.76 electrons, majority 1.00 × 5 and minority 0.28, 0.25, 0.08 × 3; Fe2, 5.86 electrons, majority 0.99 × 5 and minority 0.24, 0.21 × 2, 0.12 × 2.", "Band gap: U and V give 2.68 eV, the same U alone gives 2.68 eV, and plain PBEsol gives 0.56 eV.", "Moments within atomic spheres, with U and V, with the same U alone and with neither, in turn: Fe1 3.89, 3.95 and 3.53; Fe2 3.61, 3.73 and 3.21 μB.", "Within 0.3 eV of the k-mesh's band edges, the valence band is 81% O p and 12% Fe d, and the conduction band 32% Fe d, 9% O p and 60% other orbitals. Here d is counted on the 2+ ions' orbitals, and the other orbitals are all the rest, such as s bands and the other cations' empty shells. So large a U sinks the filled d levels too far: the top came out mostly O p even in oxides whose real top is a 3d shell's, such as LiCoO₂, so this can't show whether the real top is d or p."]}, "run_times": {"this_calculation": ["PBEsol+U+V self-consistent Hubbard parameters by DFPT with ground states and bands (60 atoms, 2×2×2 k-mesh, 1×1×1 q-mesh, spin-polarised): 54 min on 60 vCPUs (AMD EPYC)."]}}